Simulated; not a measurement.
{"formula": "LuMoO4", "space_group": "C2/c", "property": "surface energy and band edges", "of": {"face": "(1 1 -1)", "termination": "half a plane of O, with Mo at 0.68 Å beneath it as cut"}, "method": {"name": "r²SCAN+U (U = 2.7 eV on Mo) on a slab, with HSE06 for the band edges that are marked so", "program": "dft", "known_error": "Magnets with a gap are untested, and on ten faces of other crystals ionisation energies were on average 0.8 eV too low in r²SCAN and 0.4 eV off in HSE06, and up to 1.7 and 1.1 too low. No slab in those tests had a U."}, "notes": ["Those differ slightly, which adds to the error of any difference between the runs, and can by itself fail a check.", "The slab was started in the crystal's magnetic order, and no other was tried at the face.", "The band edges are the crystal's own, and leave out the face's states in the gap.", "The moments are sizes, for each element's outermost atoms, however deep those lie. Each is within a sphere whose radius is about 0.4 of its atom's shortest bond, so a change in that bond at the face changes the value by that alone.", "The cut leaves half of one plane on each side, and a face that ends in a whole plane can have very different values.", "The cut breaks 12.9 Mo–O (1.85 to 2.34 Å) and 6.5 Lu–O (2.29 Å) bonds per nm², for the two new faces together.", "In the slab's middle, the orbitals that have a U started from the crystal's own filling. Near its faces they went on from a thinner slab's, which had started from that too. The free atoms were slightly shaken. The outer ions' other fillings weren't searched, and one may lie lower.", "The slab is bare and stoichiometric. A learned potential (PET-OMat) chose its cut and starting positions, from which r²SCAN+U relaxed it, with its middle held. A reconstruction may have been missed.", "The remaining notes are on the crystal's structure and ground state.", "The gap in r²SCAN+U may be too narrow, but a U on Mo or W can also open a gap in a crystal that is really a metal.", "r²SCAN+U can choose the wrong magnetic order, or give one to a crystal that really has none.", "A U can give moments to a compound with one d electron that really has none, as it does the metal SrVO₃, and VO₂, whose ions really pair."], "caution": "Some of these results are doubtful; see the notes after them.", "structure": {"cell": {"a": 6.89, "b": 10.843, "c": 5.028, "beta": 131.41}, "sites": [["Lu", "4e", 0, 0.1317, 0.25], ["Mo", "4e", 0, 0.6018, 0.25], ["O", "8f", 0.1508, 0.2924, 0.6428], ["O", "8f", 0.2458, 0.4664, 0.2129]], "relaxed_in": "r²SCAN+U (U = 2.7 eV on Mo)", "starting_structure": "a calculated one from the Alexandria database", "slab": {"atoms": 72, "thickness_A": 27.3, "surface_cell": {"a": 5.19, "b": 6.42, "gamma": 111.6}}}, "values": {"surface_energy_J_per_m2": 1.18, "ionisation_energy_eV": 6.99, "electron_affinity_eV": 5.8, "ionisation_energy_hse06_eV": 7.14, "electron_affinity_hse06_eV": 5.61, "gap_at_face_eV": 1.04, "filled_surface_states_above_valence_top_eV": 0.16, "tensile_surface_stress_averaged_over_directions_N_per_m": -1.4, "outer_atoms_move_out_from_slab_middle_A": {"O": 0.68}, "moment_within_spheres_of_topmost_atoms_μB": {"Mo": 0.41}, "their_moment_within_spheres_in_the_crystal_μB": {"Mo": 0.49}}, "ground_state": {"method": "r²SCAN+U", "program": "dft", "energy_above_hull_meV_per_atom": 0, "magnetic_order": "antiferromagnetic"}, "notes_on_the_results": {"notes": ["Relaxing forms new Mo–O bonds of 1.95 Å in place of severed ones.", "It moves O atoms by up to 2.0 Å, so the values are of a face that has rearranged, and may no longer end as it was cut.", "In HSE06 the crystal and the slab may have their open shells in different states, so its band edges are less sure.", "The remaining notes are on the crystal's structure and ground state.", "A U works against bonds between atoms of Mo or W, and favours moments in their place: in our tests with r²SCAN, it removed the pairs of MoO₂'s measured structure, and took the real La₂Mo₂O₇ from 9 to 67 meV per atom above the hull. Here such atoms have moments and lie near enough to bond, so those moments, the structure and any gap may be false, and the crystal may seem more stable than it is."]}, "run_times": {"this_property": ["The learned potential PET-OMat, first guess at the structure, which DFT may not use (24 atoms): 10 s on 4 vCPUs (AMD EPYC).", "The learned potential PET-OMat, screening and relaxations of candidate slabs, 4 runs: from 97 s (at most 96 atoms, 1 face) to 13 min (at most 96 atoms, 11 faces) on 16 vCPUs (AMD EPYC), summing to 25 min.", "r²SCAN+U relaxation in a fixed cell, 9 runs (spin-polarised): from 40 s (24 atoms, 40 k-points, 6 steps) to 6.1 min (120 atoms, 6 k-points, cell with vacuum, 7 steps) on 16 vCPUs (AMD EPYC), summing to 24 min.", "r²SCAN+U single point, 13 runs (spin-polarised): from 16 s (24 atoms, 48 k-points) to 6.5 min (120 atoms, 12 k-points, cell with vacuum) on 16 vCPUs (AMD EPYC), summing to 18 min.", "r²SCAN+U single point with band energies, 4 runs (spin-polarised): from 16 s (24 atoms, 30 k-points, bands at 1 k-point) to 8.9 min (120 atoms, 12 k-points, bands at 17 k-points, cell with vacuum) on 16 vCPUs (AMD EPYC), summing to 20 min.", "HSE06 single point with band energies (24 atoms, 30 k-points, bands at 2 k-points, spin-polarised): 64 s on 16 vCPUs (AMD EPYC).", "PBEsol+U single point (24 atoms, 12 k-points, spin-polarised): 18 s on 4 vCPUs (Intel Xeon Platinum 8488C).", "PBEsol+U single point (24 atoms, 12 k-points, spin-polarised): 3 s on one H100 GPU.", "PBEsol+U search for the lowest filling of the orbitals (24 atoms, 12 k-points, spin-polarised, light settings): 1.9 min on 4 vCPUs (AMD EPYC 9R14).", "HSE06 single point with band energies (24 atoms, 30 k-points, bands at 2 k-points, spin-polarised): 6.7 min on 16 vCPUs (AMD EPYC).", "HSE06 single point, 2 runs (48 atoms, spin-polarised, cell with vacuum): 39 min (6 k-points) and 2.5 h (8 k-points) on 16 vCPUs (AMD EPYC).", "HSE06 single point (72 atoms, 4 k-points, spin-polarised, cell with vacuum): 49 min on 32 vCPUs (AMD EPYC).", "Together these used 102 vCPU-hours and 3 s of an H100.", "These runs were for 3 cuts of its faces together."]}}